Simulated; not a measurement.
{"formula": "VNiIrGa", "space_group": "I-4m2", "property": "plasma frequency and Fermi velocity", "method": {"name": "r²SCAN", "program": "The DFT code and BoltzTraP2 26.3.1", "known_error": "In our tests on 28 metals, its plasma frequencies missed the measured ones by 13% in the median and were mostly too high, most of all in the magnets Fe and FeSn, at 1.7 and 2.6 times the measured."}, "notes": ["BoltzTraP2 interpolated the bands from 330 irreducible k-points. The sums over the Fermi surface are at 300 K, without spin–orbit coupling. The plasma frequency is Drude's, unscreened. All electrons are taken to have one mean free path λ, which isn't calculated. Correlations that make electrons heavier are left out.", "These are the figures of the magnetic order that is given, and can change much with that order.", "The remaining notes are on the crystal's structure and ground state.", "r²SCAN can give a metal moments that are too large, or that the real one lacks, and can choose the wrong order."], "structure": {"cell": {"a": 3.834, "c": 7.029}, "sites": [["V", "2a", 0, 0, 0], ["Ni", "2c", 0, 0.5, 0.25], ["Ir", "2d", 0, 0.5, 0.75], ["Ga", "2b", 0, 0, 0.5]], "relaxed_in": "r²SCAN", "starting_structure": "a calculated one from the Alexandria database"}, "values": {"plasma_frequency_eV": 2.86, "rms_fermi_velocity_1e5_m_per_s": 3.72, "resistivity_times_mean_free_path_1e-16_ohm_m2": 24.1, "lowest_plasma_frequency_eV": 2.18, "highest_plasma_frequency_eV": 3.14, "resistivity_times_mean_free_path_along_best_axis_1e-16_ohm_m2": 20.7, "resistivity_times_mean_free_path_along_worst_axis_1e-16_ohm_m2": 35.7, "spin_polarisation_of_current_percent": 72}, "ground_state": {"method": "r²SCAN", "program": "dft", "energy_above_hull_meV_per_atom": 28, "magnetic_order": "ferromagnetic"}, "notes_on_the_results": {"notes": ["The plasma frequency is 3.14 eV in the ab plane and 2.18 along c, with a root mean square of 2.86.", "The resistivity times λ is 20.7 × 10⁻¹⁶ Ω m² in the ab plane and 35.7 along c, with a harmonic mean of 24.1.", "The mean plasma frequency is 2.65 eV for the majority spin and 1.08 eV for the minority spin, which add in squares. In these sums the two spins have 0.24 and 0.05 states per eV and atom, with root-mean-square velocities of 3.83 and 3.23 × 10⁵ m/s. With one relaxation time, the current's spin polarisation is 72%, in favour of the majority spin."]}, "run_times": {"this_property": ["r²SCAN single point with band energies, 3 runs (4 atoms, 4,608 k-points, spin-polarised): from 8 s (bands at 163 k-points) to 25 s (bands at 320 k-points) on 16 vCPUs (AMD EPYC), summing to 52 s.", "BoltzTraP2, band interpolation and Boltzmann transport, 2 runs (4 atoms, 9 bands): 7 s (163 irreducible k-points) and 8 s (330 irreducible k-points) on 4 vCPUs (Intel Xeon).", "Together these used 15 vCPU-minutes."]}}